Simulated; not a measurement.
{"formula": "Zr3Ta4", "space_group": "I4/mmm", "property": "optical response and colour of a metal", "method": {"name": "r²SCAN", "program": "dft", "known_error": "In our tests on 21 metals, its reflectance near 633 nm missed the measured one by 4 percentage points in the median, but by 19 to 28 in copper, TiN and AuAl₂, and in an earlier test by 38 in VN."}, "notes": ["The spectrum is that of independent particles, without local fields or spin–orbit coupling. The free electrons' damping isn't calculated, but taken as 0.1 eV. The transitions between bands are smeared by 0.1 eV, and their lifetimes, which would smooth peaks and dips, are left out.", "A reflectance is a flat surface's at normal incidence, and the colour is that of its mirror reflection in daylight. They and ε are means over polarisations. The film is free-standing and has that mean ε, and the sunlight is AM1.5G. The sphere is far smaller than the wavelength, and a value for a range is a mean over photon energy.", "The lowest plasmon is taken as the first energy at which ε₁ rises through zero with an ε₂ under 2, or under 5 if that zero is sharp. The strongest peak of energy loss can lie far higher. Over 8 eV ε₁ often grazes zero, so the plasmon can be many eV wide, and another zero could have counted. Its energy hasn't been tested against measurement."], "structure": {"cell": {"a": 3.382, "c": 24.756}, "sites": [["Zr", "2a", 0, 0, 0], ["Zr", "4e", 0, 0, 0.2924], ["Ta", "4e", 0, 0, 0.1334], ["Ta", "4e", 0, 0, 0.4241]], "relaxed_in": "r²SCAN", "starting_structure": "a calculated one from the Alexandria database"}, "values": {"unscreened_plasma_energy_of_free_electrons_eV": 5.12, "least_unscreened_plasma_energy_over_polarisations_eV": 3.45, "polarisation_of_plasmon_and_onset": "across c", "lowest_plasmon_eV": 19.2, "interband_onset_eV": null, "reflectance_percent": {"450 nm": 46, "550 nm": 54, "633 nm": 62, "650 nm": 64}, "permittivity_at_633_nm": {"ε1": -8.2, "ε2": 15}, "interband_ε2": {"0.5 eV": 118, "0.75 eV": 66, "1 eV": 40, "1.25 eV": 27, "1.5 eV": 27, "2 eV": 14, "3 eV": 13, "5 eV": 16}, "plasmonic_quality_−ε1/ε2_at_633_nm": 0.55, "colour_CIELAB": {"L*": 79, "a*": 4, "b*": 9, "C*": 10}, "sunlight_absorbed_by_an_opaque_piece_percent": 35, "daylight_through_a_10_nm_film_percent": 31, "width_of_hyperbolic_range_eV": 0.0, "absorption_of_a_small_sphere_in_water_um2_per_um3": {"400 to 700 nm": 18, "700 to 1350 nm": 4.0}, "mean_interband_ε2_from_800_to_2500_nm": 50}, "ground_state": {"method": "r²SCAN", "program": "dft", "energy_above_hull_meV_per_atom": 107, "magnetic_order": "none"}, "notes_on_the_results": {"notes": ["The free electrons' plasma energy is 5.12 eV (5.8 across c and 3.4 along c). The plasmon is given for light polarised across c, where the crystal conducts best. That polarisation's ε₁ first rises through zero at 2.78 eV, but with an ε₂ of 13 that is too damped to count as a plasmon. The lowest zero that is sharp, or has little loss, is the plasmon at 19.20 eV.", "Up to 8 eV, the mean ε₂ of the transitions between bands has a local peak of 16 at 4.9 eV. For light polarised across c, the ε₂ of the transitions between bands is already over 1 at 0.3 eV, the lowest energy that is looked at, so no onset is given. A clear window, in which it stays under 1 just above the plasmon, is looked for only where the plasmon lies under 5 eV.", "At 633 nm, depending on the polarisation, it reflects 59% across c and 67% along c, a contrast of 8 points.", "The absorption of a small sphere of it in water has no strong, clear peak between 0.5 and 5 eV. The sphere's plasmon needs ε₁ near −3.5 and a small ε₂.", "From 2.47 eV to 2.78 eV, ε₁ is negative for one polarisation and positive for another, and that is the widest of several such stretches. But to count as hyperbolic it has to be larger in size than ε₂ in both, and no such range is 0.05 eV wide. Within that stretch it comes nearest at 2.54 eV, where ε is −1.0 + 13i across c and 1.0 + 11i along c."]}, "run_times": {"this_property": ["r²SCAN single point with independent-particle optics (7 atoms, 484 k-points, 242-point k-mesh for the optics, 125 bands, k·p interpolation between the k-points): 41 s on 4 vCPUs (AMD EPYC)."]}}